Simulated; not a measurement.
{"formula": "Sr2Ag3GaGe4", "space_group": "P-4m2", "property": "electric field gradients and quadrupole couplings", "method": {"name": "r²SCAN", "program": "dft", "known_error": "In our tests on 74 crystals, 83 quadrupole couplings of various elements lay typically 10% from the measured ones, and within 25% four times in five, though small ones can be far off."}, "notes": ["The gradients are for atoms at rest. Vzz is the tensor's principal value of largest size. A coupling is the size of eQVzz/h, for the isotope's tabulated quadrupole moment Q (Stone, IAEA, INDC(NDS)-0833, 2021). A site's number counts its element's sites in the structure's order."], "structure": {"cell": {"a": 4.344, "c": 11.415}, "sites": [["Sr", "2g", 0, 0.5, 0.2502], ["Ag", "1a", 0, 0, 0], ["Ag", "2g", 0, 0.5, 0.6383], ["Ga", "1b", 0.5, 0.5, 0], ["Ge", "1c", 0.5, 0.5, 0.5], ["Ge", "1d", 0, 0, 0.5], ["Ge", "2g", 0, 0.5, 0.8643]], "relaxed_in": "r²SCAN", "starting_structure": "a calculated one from the Alexandria database"}, "values": {"sites": {"Sr": {"Vzz_1e21_V_per_m2": 2.49, "asymmetry": 0.6, "isotope": "87Sr", "quadrupole_coupling_size_MHz": 18.4, "highest_NQR_line_MHz": 2.97}, "Ag1": {"Vzz_1e21_V_per_m2": -4.8, "asymmetry": 0.0}, "Ag2": {"Vzz_1e21_V_per_m2": -6.0, "asymmetry": 0.18}, "Ga": {"Vzz_1e21_V_per_m2": -3.65, "asymmetry": 0.0, "Vzz_axis": "along c", "isotope": "69Ga", "quadrupole_coupling_size_MHz": 15.1, "highest_NQR_line_MHz": 7.55}, "Ge1": {"Vzz_1e21_V_per_m2": -11.6, "asymmetry": 0.0, "isotope": "73Ge", "quadrupole_coupling_size_MHz": 55.1, "highest_NQR_line_MHz": 9.18}, "Ge2": {"Vzz_1e21_V_per_m2": -11.8, "asymmetry": 0.0, "isotope": "73Ge", "quadrupole_coupling_size_MHz": 56.1, "highest_NQR_line_MHz": 9.35}, "Ge3": {"Vzz_1e21_V_per_m2": 5.52, "asymmetry": 0.14, "isotope": "73Ge", "quadrupole_coupling_size_MHz": 26.2, "highest_NQR_line_MHz": 4.35}}}, "ground_state": {"method": "r²SCAN", "program": "dft", "energy_above_hull_meV_per_atom": 63, "magnetic_order": "none"}, "notes_on_the_results": {"notes": ["By Löwdin's projections, Ga's p orbital along the axis of Vzz holds 0.73 electrons, and the two across it 0.69 each on average. These counts move charge from anions to cations, so they compare only between sites with like neighbours, and to about 0.03 electron. In our tests an imbalance of under 0.2 electron followed the gradient poorly.", "At Sr, Ag1, Ag2, Ge1, Ge2 and Ge3, a coarser mesh of k-points may change the gradient by up to a quarter, or by 0.04 × 10²¹ V/m² where it is small."]}, "run_times": {"this_property": ["r²SCAN single point with electric field gradients (10 atoms, 1,960 k-points): 29 s on 16 vCPUs (AMD EPYC).", "r²SCAN single point with electric field gradients (10 atoms, 864 k-points): 52 s on 4 vCPUs (AMD EPYC).", "r²SCAN single point (10 atoms, 384 k-points): 35 s on 4 vCPUs (AMD EPYC).", "Together these used 14 vCPU-minutes."]}}